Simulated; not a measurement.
{"material": "amorphous SiO₂/largely crystalline HfO₂ with an oxide layer of 75% Tb and 25% Ca", "family": "dipole layers between amorphous silica and largely crystalline hafnia", "design": {"dopant": "Tb", "codopant": "Ca", "share": 25}, "added_cations_1e14_per_cm2": {"Ca": 1.81, "Tb": 5.44}, "method": "Learned potentials made this structure. NEP89 quenched the two films, and PET-MAD relaxed them, and then, with every mass set to 25 u, melted the middle of the stack at 5000 K, held it at 3200 K for 4.5 ps, cooled it to 1400 K in 9 ps and then to 100 K, and relaxed it. r²SCAN in our DFT code at 500 eV (PAW, Γ point, dipole correction) then relaxed it for up to 12 steps, towards 0.12 eV/Å. Atoms tagged 0 stayed where the potentials put them, and those tagged 2 moved as one body. The undoped stacks' and crystalline oxides' values were calculated beforehand in our DFT code, with the same PAW files. A threshold shift is the vacuum step of a blank, which is the same stack with a layer of HfO₂, less this stack's. The learned potential is poor for open 4f shells, so it melted Y in place of Tb, and only the DFT relaxation tells the two apart. There Tb is trivalent, with its 4f electrons held in the core, so their levels are left out of the gap.", "check_against_measurements": "This method missed its check: for six elements, differences between mean shifts were 0.32 V off, where 0.25 was allowed and predicting no change gives 0.44. That supports a large change's direction, and not its size. The other quantities are unchecked. No measured shift was compared for Ca. No measured shift was compared for Tb.", "limits": "There is no silicon channel, gate metal or fixed charge, and the layer was put at the interface by hand. The potentials have no explicit long-range electrostatics. PET-MAD's energies favour large dipoles more than r²SCAN's do, so it probably exaggerates differences between layers. The slab's free faces can set its gap. The melt's height is fixed by an assumed volume for each oxide, which the added thickness mostly repeats.", "note": "This is one small glass. Its step scatters from glass to glass by 0.6 to 1.2 V, depending on the layer, so only the mean of many is a prediction. A state's shares are as our DFT code divides it among the atoms, and another division would give other shares.", "caution": "Some of these results are doubtful; see the notes after them.", "zero_of_the_shifts": "The blank only adds HfO₂ to HfO₂, which should shift nothing, yet its vacuum step lies 0.26 ± 0.05 V from that of the stack with no layer, for an unknown cause. So the zero of these shifts is unsure by about that much, and those from the blank were mostly more negative than the measured ones.", "threshold_shift_of_all_cells_V": {"mean": -0.544, "standard_error": 0.074, "cells": 127, "mean_from_the_stack_with_no_layer": -0.282}, "r2SCAN": {"vacuum_step_hafnia_less_silica_eV": -1.598, "slab_gap_eV": 4.056, "highest_filled_state_shares": {"Si": 0.01, "O": 0.94, "Hf": 0.01, "Tb": 0.03, "Ca": 0.0}, "lowest_empty_state_shares": {"Si": 0.0, "O": 0.4, "Hf": 0.59, "Tb": 0.0, "Ca": 0.0}, "threshold_shift_V": -0.707, "largest_force_left_eV_per_angstrom": 0.108, "dopants": {"Ca": {"effective_coordination_number": 4.12, "oxygen_bond_angstrom": 2.306, "share_of_its_oxygens_on_Si": 0.78, "share_of_its_oxygens_on_Hf": 0.33}, "Tb": {"effective_coordination_number": 5.56, "oxygen_bond_angstrom": 2.277, "share_of_its_oxygens_on_Si": 0.46, "share_of_its_oxygens_on_Hf": 0.54}}, "Si_O_Si_bridges": 42, "oxygens_on_one_Si": 12, "O_O_bonds": 0}, "structure_from_the_learned_potentials": {"cell_angstrom": [10.5, 10.5, 29.0], "elements": "Si O Si Si Si O O Si O O Si O O O O O Si O Si O O O O Si O Si Si O O O O Si O O O Si Si Si O O O Si Si Si Si O Si O O O O O O Si O O Si O O O O O O O O O Si O O Si O O Hf Hf O O O O Hf O Hf O O O O O O O Hf O O O O Hf Hf O O O Hf Hf O O Hf Hf O O O Hf O O O O O O O Hf Hf O Hf O O O O O O O O Hf O Hf O Hf Hf O O Hf O Hf O Hf O Hf Hf O Tb O Tb Ca O O O O Tb O Tb O O O O O Tb Tb Ca", "tags": "0001010000011000011101010110001101000011101101101010110000110100111010112122212111221112112122221221222122112211222122111122111212112112212211111111111111111111111", "positions_angstrom": [[4.517, 4.554, 6.168], [3.075, 4.313, 6.861], [4.161, 9.939, 6.185], [6.321, 8.424, 12.097], [8.043, 7.101, 6.25], [4.049, 0.632, 10.295], [4.951, 3.144, 5.511], [3.866, 0.668, 8.666], [1.1, 3.578, 8.528], [8.564, 9.489, 8.616], [5.426, 1.963, 6.528], [8.496, 0.714, 10.726], [8.251, 2.788, 12.365], [9.339, 2.092, 8.256], [1.422, 2.11, 6.42], [8.844, 5.83, 5.654], [1.598, 0.598, 7.001], [6.511, 8.707, 13.627], [3.67, 10.07, 11.544], [0.73, 7.632, 12.6], [9.036, 8.365, 6.312], [6.133, 4.266, 11.439], [6.899, 2.22, 7.094], [9.523, 10.221, 13.977], [2.257, 0.732, 8.48], [5.529, 5.708, 11.14], [8.665, 9.661, 10.24], [7.51, 6.721, 7.748], [4.508, 1.939, 7.882], [8.569, 0.456, 6.359], [3.339, 6.282, 14.502], [0.722, 9.036, 11.866], [5.689, 4.797, 7.274], [2.048, 2.093, 14.563], [2.621, 10.382, 5.965], [6.006, 6.187, 8.047], [9.541, 4.578, 6.369], [8.461, 1.982, 6.875], [4.044, 5.767, 11.839], [5.579, 6.116, 9.586], [10.131, 9.097, 10.644], [9.264, 9.726, 7.149], [2.941, 0.699, 14.442], [1.335, 3.404, 13.865], [1.624, 3.633, 6.975], [2.21, 9.442, 11.288], [7.697, 1.25, 12.054], [5.227, 0.574, 5.713], [7.443, 8.891, 10.998], [0.638, 4.596, 6.11], [0.34, 2.896, 12.704], [5.017, 7.252, 7.326], [6.135, 1.289, 12.009], [3.726, 5.248, 13.373], [9.304, 4.631, 8.003], [4.519, 5.859, 5.177], [5.155, 7.275, 5.7], [0.322, 10.137, 7.194], [0.243, 10.224, 12.907], [6.42, 6.76, 12.009], [6.736, 7.377, 5.316], [4.934, 4.26, 13.924], [4.384, 8.617, 5.278], [4.37, 9.854, 7.824], [2.127, 9.959, 15.046], [9.803, 3.678, 10.436], [9.592, 3.655, 12.021], [8.979, 3.137, 5.853], [2.565, 4.111, 13.047], [10.008, 3.449, 8.888], [3.502, 0.559, 12.883], [9.24, 5.064, 12.706], [3.772, 2.95, 22.303], [1.882, 2.885, 19.318], [9.015, 1.539, 21.818], [3.774, 1.578, 23.778], [2.025, 4.068, 22.001], [7.555, 2.798, 17.909], [0.273, 2.953, 22.298], [9.67, 1.608, 17.61], [5.646, 3.704, 19.114], [2.641, 6.608, 17.788], [5.521, 1.539, 21.817], [3.77, 6.838, 23.748], [2.244, 3.406, 17.482], [9.673, 6.947, 19.057], [8.202, 0.406, 13.342], [2.027, 9.324, 21.989], [5.764, 0.493, 19.95], [7.924, 0.113, 19.614], [7.273, 4.398, 23.822], [5.194, 1.573, 18.401], [3.769, 4.396, 23.823], [0.276, 8.208, 22.269], [5.521, 5.546, 23.387], [9.021, 4.065, 22.006], [5.563, 9.33, 18.708], [3.778, 9.634, 23.807], [9.025, 0.283, 23.395], [2.801, 6.182, 19.664], [5.52, 4.066, 22.011], [0.275, 4.398, 23.816], [7.275, 8.204, 22.274], [5.877, 7.301, 19.171], [0.272, 6.838, 23.741], [5.518, 6.793, 21.795], [3.732, 3.207, 20.09], [9.331, 5.228, 19.693], [5.53, 9.322, 21.992], [2.025, 6.798, 21.791], [9.661, 9.355, 17.574], [7.625, 3.409, 15.362], [7.27, 1.58, 23.779], [0.277, 9.635, 23.807], [0.274, 1.579, 23.768], [8.153, 1.68, 16.247], [3.777, 8.205, 22.271], [7.27, 6.838, 23.75], [9.172, 8.853, 19.347], [3.587, 8.007, 20.093], [1.424, 0.964, 18.952], [0.683, 4.401, 14.929], [9.017, 6.794, 21.792], [7.279, 9.635, 23.813], [7.304, 5.112, 19.34], [5.567, 4.306, 17.224], [10.358, 3.024, 20.108], [2.024, 5.546, 23.38], [0.783, 7.054, 15.847], [7.27, 2.952, 22.304], [2.834, 9.648, 17.662], [7.503, 4.952, 16.908], [9.022, 5.546, 23.382], [9.382, 4.738, 17.716], [7.375, 8.042, 20.183], [5.528, 0.284, 23.396], [2.028, 1.541, 21.816], [8.766, 1.898, 19.377], [9.025, 9.323, 21.99], [2.028, 0.284, 23.393], [3.862, 0.185, 20.404], [2.367, 9.779, 19.639], [4.894, 10.342, 16.986], [6.868, 0.153, 16.348], [0.935, 5.266, 17.023], [4.929, 8.666, 16.023], [10.098, 6.685, 14.122], [4.568, 2.663, 11.87], [1.149, 5.0, 19.434], [9.178, 8.742, 14.532], [9.786, 0.756, 15.224], [7.864, 6.079, 15.17], [0.696, 0.15, 16.881], [4.683, 5.584, 19.468], [2.813, 7.88, 15.893], [4.154, 1.087, 15.48], [7.015, 2.577, 20.262], [0.49, 8.936, 20.176], [4.83, 8.958, 11.615], [6.773, 6.923, 17.461], [7.148, 8.328, 15.581], [7.161, 4.599, 13.515], [4.01, 3.345, 15.965]]}, "structure_after_r2SCAN": {"cell_angstrom": [10.5, 10.5, 29.0], "elements": "Si O Si Si Si O O Si O O Si O O O O O Si O Si O O O O Si O Si Si O O O O Si O O O Si Si Si O O O Si Si Si Si O Si O O O O O O Si O O Si O O O O O O O O O Si O O Si O O Hf Hf O O O O Hf O Hf O O O O O O O Hf O O O O Hf Hf O O O Hf Hf O O Hf Hf O O O Hf O O O O O O O Hf Hf O Hf O O O O O O O O Hf O Hf O Hf Hf O O Hf O Hf O Hf O Hf Hf O Tb O Tb Ca O O O O Tb O Tb O O O O O Tb Tb Ca", "tags": "0001010000011000011101010110001101000011101101101010110000110100111010112122212111221112112122221221222122112211222122111122111212112112212211111111111111111111111", "positions_angstrom": [[4.517, 4.554, 6.168], [3.075, 4.313, 6.861], [4.161, 9.939, 6.185], [6.538, 8.353, 12.071], [8.043, 7.101, 6.25], [4.196, 0.62, 10.259], [4.951, 3.144, 5.511], [3.866, 0.668, 8.666], [1.1, 3.578, 8.528], [8.564, 9.489, 8.616], [5.426, 1.963, 6.528], [8.723, 0.65, 10.738], [8.492, 2.694, 12.418], [9.339, 2.092, 8.256], [1.422, 2.11, 6.42], [8.844, 5.83, 5.654], [1.598, 0.598, 7.001], [6.745, 8.638, 13.593], [3.891, 10.001, 11.474], [0.974, 7.523, 12.397], [9.036, 8.365, 6.312], [6.411, 4.212, 11.338], [6.899, 2.22, 7.094], [9.853, 10.136, 13.891], [2.257, 0.732, 8.48], [5.735, 5.634, 11.111], [8.849, 9.61, 10.215], [7.51, 6.721, 7.748], [4.508, 1.939, 7.882], [8.569, 0.456, 6.359], [3.633, 6.044, 14.516], [0.954, 8.95, 11.711], [5.689, 4.797, 7.274], [2.312, 1.916, 14.56], [2.621, 10.382, 5.965], [6.006, 6.187, 8.047], [9.541, 4.578, 6.369], [8.461, 1.982, 6.875], [4.267, 5.617, 11.837], [5.635, 6.11, 9.591], [10.347, 9.049, 10.5], [9.264, 9.726, 7.149], [3.294, 0.595, 14.373], [1.628, 3.224, 13.828], [1.624, 3.633, 6.975], [2.453, 9.36, 11.167], [7.942, 1.162, 12.078], [5.227, 0.574, 5.713], [7.687, 8.802, 11.01], [0.638, 4.596, 6.11], [0.611, 2.757, 12.656], [5.017, 7.252, 7.326], [6.383, 1.188, 12.02], [3.999, 5.047, 13.35], [9.304, 4.631, 8.003], [4.519, 5.859, 5.177], [5.155, 7.275, 5.7], [0.322, 10.137, 7.194], [0.518, 10.129, 12.771], [6.613, 6.69, 11.984], [6.736, 7.377, 5.316], [5.248, 4.092, 13.845], [4.384, 8.617, 5.278], [4.37, 9.854, 7.824], [2.519, 9.814, 14.929], [9.889, 3.594, 10.443], [9.842, 3.531, 12.032], [8.979, 3.137, 5.853], [2.878, 3.882, 13.001], [10.008, 3.449, 8.888], [3.768, 0.492, 12.802], [9.552, 4.962, 12.679], [4.377, 2.878, 22.168], [2.438, 2.84, 19.208], [9.62, 1.467, 21.683], [4.379, 1.506, 23.642], [2.63, 3.996, 21.866], [8.051, 2.734, 17.801], [0.878, 2.881, 22.163], [10.184, 1.607, 17.456], [6.198, 3.636, 19.024], [3.116, 6.562, 17.68], [6.125, 1.467, 21.682], [4.375, 6.766, 23.613], [2.779, 3.333, 17.372], [10.216, 6.872, 18.886], [8.483, 0.305, 13.339], [2.632, 9.253, 21.854], [6.344, 0.409, 19.819], [8.509, 0.048, 19.477], [7.877, 4.326, 23.687], [5.72, 1.495, 18.298], [4.374, 4.324, 23.688], [0.88, 8.136, 22.134], [6.125, 5.474, 23.252], [9.626, 3.993, 21.871], [6.135, 9.262, 18.587], [4.383, 9.562, 23.672], [9.63, 0.211, 23.26], [3.342, 6.124, 19.533], [6.125, 3.994, 21.876], [0.879, 4.326, 23.681], [7.88, 8.132, 22.138], [6.406, 7.244, 19.107], [0.876, 6.766, 23.606], [6.123, 6.721, 21.66], [4.298, 3.135, 19.972], [9.866, 5.178, 19.585], [6.134, 9.25, 21.857], [2.63, 6.726, 21.656], [10.226, 9.325, 17.477], [8.034, 3.348, 15.265], [7.874, 1.508, 23.644], [0.882, 9.564, 23.672], [0.879, 1.507, 23.633], [8.599, 1.629, 16.135], [4.381, 8.133, 22.136], [7.874, 6.766, 23.615], [9.75, 8.771, 19.228], [4.176, 7.935, 19.955], [1.96, 0.916, 18.865], [1.004, 4.265, 14.858], [9.621, 6.722, 21.657], [7.884, 9.563, 23.678], [7.839, 5.045, 19.268], [6.072, 4.246, 17.143], [10.931, 2.943, 19.984], [2.629, 5.474, 23.245], [1.199, 6.978, 15.739], [7.875, 2.88, 22.169], [3.345, 9.61, 17.563], [7.997, 4.887, 16.824], [9.627, 5.474, 23.247], [9.878, 4.652, 17.62], [7.955, 7.976, 20.063], [6.132, 0.212, 23.261], [2.633, 1.47, 21.681], [9.334, 1.838, 19.242], [9.63, 9.251, 21.855], [2.633, 0.212, 23.258], [4.451, 0.085, 20.298], [2.915, 9.74, 19.539], [5.354, 10.269, 16.899], [7.31, 0.116, 16.238], [1.417, 5.189, 16.906], [5.37, 8.577, 15.983], [10.467, 6.597, 14.038], [4.858, 2.588, 11.751], [1.684, 4.939, 19.332], [9.536, 8.649, 14.428], [10.194, 0.665, 15.112], [8.261, 6.018, 15.072], [1.214, 0.158, 16.756], [5.213, 5.519, 19.34], [3.247, 7.8, 15.808], [4.522, 0.984, 15.386], [7.608, 2.514, 20.141], [1.077, 8.816, 20.051], [5.063, 8.903, 11.546], [7.278, 6.842, 17.395], [7.558, 8.25, 15.517], [7.461, 4.566, 13.462], [4.538, 3.242, 15.916]]}, "notes_on_the_results": {"known_limit": "Where our DFT code holds a lanthanide's 4f shell in the core, it uses pslibrary's PAW files with an added f projector. That projector was set by agreement with VASP, so a repeat in VASP isn't wholly independent. "}, "run_times": ["melt and quench of 2 cells with the learned potential PET-MAD, 64 runs (163 atoms): 2,043 to 5,479 s each on 4 vCPUs (AMD EPYC, Intel Xeon).", "r²SCAN relaxation in our DFT code, 127 runs (163 atoms): 131 to 1,026 s each on 16 vCPUs (AMD EPYC, Intel Xeon).", "HSE06 single point in our DFT code, 4 runs (163 atoms): 568 to 912 s each on 16 vCPUs (AMD EPYC, Intel Xeon)."]}